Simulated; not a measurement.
{"formula": "MnInTiSe3", "space_group": "P2_1/m", "property": "relaxed structure and formation energy", "method": {"name": "r²SCAN", "program": "dft", "known_error": "On compounds other than oxides and halides in our tests, it missed measured formation enthalpies by 0.06 eV per atom and volumes by 1.6% on average. Its competing phases and elements may have used any of our builds. Put on one zero, their energies agreed within 0.13 meV per atom in nine of ten, but about one magnetic run in fifty ended in another state."}, "notes": ["The hull is built from a list of measured and predicted phases of these elements, in the same method. Most of those were relaxed by a learned potential and then loosely by DFT, which in a few left the potential's cell as it was.", "In our tests the cohesive energies of 22 transition metals missed by 0.4 eV per atom on average, and a compound carries its elements' errors in proportion.", "A label such as Se1 counts that element's sites, in the structure's order.", "Our list of phases has no other structure of this formula, so none was compared.", "Its gap is called direct or indirect in the zone of the magnetic cell, which is twice as large as the crystal's primitive cell and folds its bands.", "r²SCAN can choose the wrong magnetic order, or give one to a crystal that really has none."], "caution": "Some of these results are doubtful; see the notes after them.", "values": {"formation_energy_eV_per_atom": -0.914, "energy_above_hull_meV_per_atom": 86, "cohesive_energy_eV_per_atom": 3.9, "band_gap_eV": 0.33, "gap_is_direct": false, "least_direct_gap_eV": 0.42, "density_g_per_cm3": 5.37, "volume_Å3_per_atom": 23.4, "magnetic_order": "antiferromagnetic", "kind_of_order_is_decided_in_this_method": true, "net_moment_μB_per_formula_unit": 0.0, "dimensions_of_bonding": 3, "is_polar": false, "nearest_neighbours_Å": {"Mn–Se": 2.46, "Ti–Se": 2.61, "In–Se": 3.13}, "neighbours": {"Mn": "4 Se (3 at 2.46 and 1 at 2.51 Å), 4 Ti (2 at 3.18 and 2 at 3.36 Å) and 2 In at 3.52 and 3.63 Å", "In": "8 Se at 3.13 to 3.51 Å and 2 Mn at 3.52 and 3.63 Å", "Ti": "6 Se (2 at 2.61, 2 at 2.69 and 2 at 2.73 Å) and 2 Mn at 3.18 Å [TiSe₆ octahedron, angles 83 to 97°]", "Se1": "2 Mn at 2.46 and 2.51 Å, 2 Ti at 2.73 Å and 2 In at 3.13 and 3.25 Å", "Se2": "1 Mn at 2.46 Å, 2 Ti at 2.61 and 2.69 Å and 3 In (1 at 3.39, 1 at 3.41 and 1 at 3.51 Å)"}, "shortest_distances_of_other_pairs_Å": {"Mn–Mn": 3.82, "In–In": 3.82, "Ti–Ti": 3.82}, "lowest_mixture_of_other_formulas": [{"formula": "MnTi2Se4", "space_group": "C2/m", "share_of_atoms": 0.583, "formation_energy_eV_per_atom": -1.25, "structure_is_by_analogy": true}, {"formula": "InSe", "space_group": "P6_3/mmc", "share_of_atoms": 0.167, "formation_energy_eV_per_atom": -0.682, "structure_is_from": "the Materials Project"}, {"formula": "MnSe", "space_group": "F-43m", "share_of_atoms": 0.167, "formation_energy_eV_per_atom": -0.94, "structure_is_from": "the Materials Project"}, {"formula": "In", "share_of_atoms": 0.083}], "energy_above_that_mixture_meV_per_atom": 86}, "structure": {"cell": {"a": 3.824, "b": 10.267, "c": 7.362, "beta": 103.68}, "sites": [["Mn", "2e", 0.4971, 0.25, 0.9081], ["In", "2e", 0.7788, 0.25, 0.4859], ["Ti", "2a", 0, 0, 0], ["Se", "2e", 0.0904, 0.25, 0.1296], ["Se", "4f", 0.3709, 0.0388, 0.7497]], "relaxed_in": "r²SCAN", "before_relaxation": {"source": "a calculated one from the Alexandria database", "space_group": "Cmcm", "cell": {"a": 3.723, "b": 14.067, "c": 10.094}, "sites": [["Mn", "4c", 0, 0.4408, 0.25], ["In", "4c", 0, 0.7531, 0.25], ["Ti", "4a", 0, 0, 0], ["Se", "4c", 0, 0.0583, 0.25], ["Se", "8f", 0, 0.3698, 0.0289]]}}, "notes_on_the_results": {"notes": ["DFT reaches this structure both by itself and after a learned potential has taken the relaxation's first steps. No distortion of lower symmetry was looked for, except any that an order of spins or orbitals brings, so the crystal may be unstable against one.", "The crystal's relaxation began in space group Cmcm with 12 atoms in the primitive cell, and didn't keep that symmetry.", "Through its 4 Se, Mn shares edges with 3 In and 4 Ti, and corners with 2 Mn (Mn–Se–Mn 101°) and 4 In. Through its 8 Se, In shares faces with 2 In, edges with 3 Mn, 4 In and 6 Ti, and corners with 4 Mn and 4 Ti. Through its 6 Se, Ti shares edges with 4 Mn, 6 In and 2 Ti, and corners with 4 In and 2 Ti (Ti–Se–Ti 140°).", "The formation energy is relative to antiferromagnetic δ-Mn (lower in r²SCAN than its usual form), tetragonal In, ω-Ti (lower in r²SCAN than its usual form) and trigonal Se.", "The MnSe in the mixture lies 40 meV per atom below its usual form, which is in space group Fm-3m (COD 1541251).", "Without a U, the gap in r²SCAN of a compound with moments on an open d shell can be several times too narrow."]}, "run_times": {"relaxation_and_ground_state": ["The learned potential PET-OMat, first guess at the structure, which DFT may not use (12 atoms): 13 s on 4 vCPUs (AMD EPYC).", "r²SCAN single point, 2 runs (12 atoms, 48 k-points, spin-polarised): 51 to 74 s each on 4 vCPUs (AMD EPYC).", "r²SCAN single point, 3 runs (12 atoms, spin-polarised, light settings): from 27 s (160 k-points) to 3.1 min (192 k-points) on 16 vCPUs (AMD EPYC), summing to 6.1 min.", "r²SCAN relaxation, 7 runs (spin-polarised): from 21 s (12 atoms, 81 k-points, 6 steps) to 1.8 min (24 atoms, 240 k-points, 2 steps) on 16 vCPUs (AMD EPYC), summing to 7.3 min.", "r²SCAN single point, 16 runs (spin-polarised, light settings): from 13 s (12 atoms, 192 k-points) to 1.8 min (24 atoms, 80 k-points) on 16 vCPUs (AMD EPYC), summing to 12 min.", "r²SCAN single point with band energies, 3 runs (24 atoms, 240 k-points, spin-polarised): from 91 s (bands at 22 k-points) to 2.5 min (bands at 109 k-points) on 16 vCPUs (AMD EPYC), summing to 6.1 min.", "Together these used 8.6 vCPU-hours."]}}